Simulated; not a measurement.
{"formula": "CdO", "space_group": "Pm-3m", "property": "vacancy", "of": {"defect": "Cd vacancy", "charge": 0}, "method": {"name": "r²SCAN supercell, relaxed in a fixed cell", "program": "dft", "known_error": "In 25 pure metals the vacancy's energy was 0.3 eV from the measured one on average and up to 1.1 eV off; no alloy or metallic compound was checked, and of magnetic compounds only two oxides, whose O vacancies were 0.3 and 0.9 eV too high."}, "notes": ["It is in a supercell of 64 atoms that repeats every 10.0 Å.", "Its cell was run without spin, so no moment was looked for.", "In the compound the chemical potential of Cd is at most its element's, and wherever it is lower, the vacancy costs less by as much."], "caution": "Some of these results are doubtful; see the notes after them.", "values": {"formation_energy_with_its_atom_put_in_its_element_eV": 1.93, "the_same_with_no_atom_moved_eV": 3.93, "element_as": "hcp Cd (space group P6_3/mmc)", "change_of_net_moment_muB": null}, "structure": {"cell": {"a": 2.889}, "sites": [["Cd", "1a", 0, 0, 0], ["O", "1b", 0.5, 0.5, 0.5]], "relaxed_in": "r²SCAN", "starting_structure": "a calculated one from the Materials Cloud three-dimensional crystals database, as copied in the data set Massive Atomic Diversity"}, "ground_state": {"method": "r²SCAN", "program": "dft", "energy_above_hull_meV_per_atom": 424, "magnetic_order": "none"}, "notes_on_the_results": {"notes": ["Another defect let the crystal relax to a form that is 137 meV per atom lower, so the crystal is unstable at 0 K, and these numbers are for the undistorted form.", "Relaxing moves the nearest atoms: 8 O by 0.08 Å outwards; 6 Cd by 0.37 Å inwards. The distances that shorten by 0.4 Å or more, to under 3.6 Å, are 12 Cd–Cd from 4.09 to 3.56 Å.", "A learned potential (PET-OMat) finds the crystal itself ready to distort, which may be its own error, so DFT started from the undistorted crystal. Other minima weren't looked for, and one may be lower.", "The remaining notes are on the crystal's structure and ground state.", "The crystal lies 424 meV per atom above another structure of this formula, a measured one (COD 9006671) in space group Fm-3m."]}, "run_times": {"this_property": ["The learned potential PET-OMat, relaxations of a supercell with a vacancy (63 atoms, 1 defect position): 24 s on 16 vCPUs (AMD EPYC).", "r²SCAN relaxation in a fixed cell (63 atoms, 3×3×3 k-mesh, 6 steps): 36 s on 4 vCPUs (Intel Xeon 6975P-C).", "r²SCAN relaxation in a fixed cell (64 atoms, 3×3×3 k-mesh, 4 steps): 3 s on one H100 GPU.", "r²SCAN single point, 4 runs: from 6 s (2 atoms, 864 k-points) to 69 s (63 atoms, 6×6×6 k-mesh) on 4 vCPUs, summing to 1.8 min.", "Together these used 16 vCPU-minutes and 3 s of an H100.", "Its runs, timed or not, include those on the perfect crystal, but not any shared ones behind its element's energy."]}}